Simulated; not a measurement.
{"formula": "Fe6RhIr", "space_group": "P4/mmm", "property": "orbital make-up of the electronic states", "method": {"name": "r²SCAN, with Löwdin's projections of the states", "program": "our DFT code", "known_error": "In our tests on 61 crystals, our DFT code and VASP agreed within 0.05 eV on a centre and 1 point on a share nine times in ten, but another choice of orbitals often changes a share by 10 to 60% of itself, and typically moves a centre by 0.1 eV, or by 0.3 for an early metal's d and 0.7 for a metal's p."}, "notes": ["Our DFT code projects the states on free atoms' orbitals, made orthogonal by Löwdin's method, and our own script averages over energy, so counts and shares are approximate.", "A shell's centre is the mean energy of the middle 80% of its filled states, over all its element's atoms, and its marks are the means around their 10% and 90% points. Its count includes its share of the bonds, so a formally empty shell has one too.", "Energies are from the Fermi level, and states are counted down to −12 eV. A shell may have gaps between its marks, so its centre is a mean and needn't be a level. Weight in a distant band can pull a mark far out, and the centre too.", "Densities of states are of both spins, and are converged to about 5%, except beside narrow peaks and in dips. Those at the Fermi level are averaged over about 0.1 eV, so beside a steep edge they take in its tail.", "The rest of the states lies in shells that aren't named, such as most elements' outer s, or in no orbital, as between the atoms. Most metals' empty p shells aren't projected on, so their neighbours' counts and shares take in part of that weight.", "These states are calculated without spin–orbit coupling, which would split Ir 5d.", "The remaining notes are on the crystal's structure and ground state.", "r²SCAN puts the magnetic metals Cr, Fe and Co too low in energy beside many of their compounds, so one that has been made can seem unstable, most of all where that element is among its competing phases.", "The magnetic orders were compared without spin–orbit coupling, which is strong on Rh and Ir, and can change which is lowest.", "r²SCAN can give a metal moments that are too large, or that the real one lacks, and can choose the wrong order."], "structure": {"cell": {"a": 4.154, "c": 5.867}, "sites": [["Fe", "1a", 0, 0, 0], ["Fe", "1d", 0.5, 0.5, 0.5], ["Fe", "4i", 0, 0.5, 0.2507], ["Rh", "1b", 0, 0, 0.5], ["Ir", "1c", 0.5, 0.5, 0]], "relaxed_in": "r²SCAN", "starting_structure": "a calculated one from the Open Quantum Materials Database"}, "values": {"filled_shells": {"Fe 3d": {"electrons_per_atom": 6.7, "centre_eV": -2.76, "lower_mark_eV": -5.0, "upper_mark_eV": -0.8}, "Rh 4d": {"electrons_per_atom": 8.4, "centre_eV": -3.2, "lower_mark_eV": -5.2, "upper_mark_eV": -1.2}, "Ir 5d": {"electrons_per_atom": 8.1, "centre_eV": -3.37, "lower_mark_eV": -5.5, "upper_mark_eV": -1.0}}, "states_at_the_fermi_level_per_eV_per_atom": 0.29, "mean_states_per_eV_per_atom_in_ranges_from_the_fermi_level": {"−1.5 to 0 eV": 1.2, "−0.3 to 0 eV": 0.33, "0 to 0.3 eV": 0.35, "0 to 1.5 eV": 0.66}, "shares_at_the_fermi_level_percent": {"Fe 3d": 63, "Ir 5d": 10, "Rh 4d": 8, "the rest": 19}, "states_at_the_fermi_level_per_eV_per_atom_of_its_element": {"Fe 3d": 0.24, "Rh 4d": 0.17, "Ir 5d": 0.23}}, "ground_state": {"method": "r²SCAN", "program": "our DFT code", "energy_above_hull_meV_per_atom": 13, "magnetic_order": "ferromagnetic"}, "notes_on_the_results": {"notes": ["Within 1.5 eV of the Fermi level the density of states, per eV and atom and averaged over about 0.1 eV, is highest (2.01) at −0.85 eV. It stays above half of that from −1.68 to −0.48 eV, which reaches beyond those 1.5 eV. Within 1.5 eV of the Fermi level it is lowest (0.29) at the Fermi level."]}, "run_times": {"this_property": ["Our DFT code, r²SCAN single point with density of states (8 atoms, 486 k-points, 2,816-point k-mesh for the density of states, spin-polarised): 34 s on 16 vCPUs (AMD EPYC)."]}}